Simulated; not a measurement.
{"formula": "Sr2TbAlSe5", "space_group": "Cmc2_1", "property": "point defect", "of": {"defect": "Co on Al's site"}, "method": {"name": "HSE06 supercell at one k-point, with the atoms held where r²SCAN+rVV10 left them after a search in PBEsol, and corrected for its size", "program": "VASP 6.6.1, with our DFT code for the band gap and the permittivities, and pydefect 0.10.1 for the correction", "known_error": "Twelve levels of V to Ni in five semiconductors, none an oxide or halide, lay 0.2 eV too near the valence band on average and up to 0.75."}, "notes": ["Charges from +2 to −2 were calculated, in a supercell of 54 atoms whose images lie 11.0 Å apart. There, at one mean-value k-point, away from Γ, VASP relaxed 25 defect structures with PBEsol, and then, with r²SCAN+rVV10, the best at each charge that the defect held. A relaxation stops, often at its first step in the second functional, once it is predicted to gain under 4 meV more in the first or 8 meV in the second, and that gain is counted. One that runs out of steps may have up to 50 meV left. The size correction (after Kumagai and Oba) uses a static permittivity of 12.5 to 13.1 by axis.", "Where Co has a partly filled d or f shell, its levels are less sure, since its structures and spins come from semilocal functionals, and a hybrid too can misplace such a shell.", "An electron that might trap itself beside it wasn't sought. Only the nearest neighbours are listed, so longer bonds may be left out.", "The remaining notes are on the crystal's structure and ground state.", "Tb is calculated as trivalent, with its 4f electrons held in the core, so their moment and levels are left out. Its PAW file is pslibrary's, regenerated with an added f projector that was set by agreement with VASP.", "The gap in r²SCAN+rVV10 is usually too narrow, but the 4f levels that are left out, above all Pr's and Tb's, can really lie inside a wide gap, and make the real one narrower still."], "caution": "Some of these results are doubtful; see the notes after them.", "values": {"host_band_gap_eV": 2.46, "stable_charges": [0, -1], "transition_levels": [{"charges": "0/-1", "above_valence_band_eV": 0.31, "below_conduction_band_eV": 2.15}]}, "structure": {"cell": {"a": 4.088, "b": 18.367, "c": 12.823}, "sites": [["Sr", "4a", 0, 0.1168, 0], ["Sr", "4a", 0, 0.1248, 0.3561], ["Tb", "4a", 0, 0.2064, 0.655], ["Al", "4a", 0, 0.4425, 0.2549], ["Se", "4a", 0, 0.0423, 0.6505], ["Se", "4a", 0, 0.2941, 0.0053], ["Se", "4a", 0, 0.3166, 0.3137], ["Se", "4a", 0, 0.356, 0.6761], ["Se", "4a", 0, 0.4975, 0.9148]], "relaxed_in": "r²SCAN+rVV10", "starting_structure": "a calculated one from the Alexandria database"}, "ground_state": {"method": "r²SCAN+rVV10", "program": "our DFT code", "energy_above_hull_meV_per_atom": 8, "magnetic_order_without_4f_moments": "none"}, "notes_on_the_results": {"notes": ["VASP then ran HSE06 on five of the defect's structures and on the perfect cell, with the atoms held. Those are the states that were stable in r²SCAN or might become so, with any other spin that lay lowest in PBEsol but that neither of the two could hold, and the hybrid hasn't tested any other charge. The valence-band top is the perfect cell's highest level, moved by r²SCAN's step from its k-point to the true top, and the gap of 2.5 eV is HSE06's by our DFT code. The 4f electrons of Tb are held in the core, so any band edge, level or trapping that they would bring is left out.", "As the Fermi level rises through the gap, the defect's charge goes from 0 to −1. (0/−1) lies 0.31 eV above the valence-band top and 2.15 eV below the conduction-band bottom. No positive state was found to be stable in the gap (though the crossing (+1/0) lies only 0.12 eV inside the valence band).", "Counting from the valence-band top, the study from r²SCAN+rVV10's energies, in the same gap, has (+1/0) at 0.15 eV; (0/−1) at 0.75 eV; (−1/−2) at 2.37 eV.", "At a charge of 0, with four unpaired electrons and 77% of the atoms' spin on one Co, it has 4 Se at 2.30 to 2.43 Å, where Al had 4 Se at 2.33 to 2.46 Å. At a charge of −1, with three unpaired electrons and 92% of the atoms' spin on one Co, it has 4 Se at 2.35 to 2.48 Å, where Al had 4 Se at 2.33 to 2.46 Å.", "In r²SCAN another spin lay about as low at a charge of +1. The hybrid may not have been run with that spin, so such a charge may be more stable than it seems here.", "HSE06 often makes so wide a gap too narrow, by a few tenths of an eV or, in the widest, by over 2 eV, so levels may lie further from one edge or both than is given, and one just inside the true gap may be missed."]}, "run_times": {"this_property": ["Our DFT code, r²SCAN single point, 2 runs (18 atoms): 32 s (20 k-points) and 84 s (80 k-points) on 4 vCPUs (Intel Xeon).", "Our DFT code, r²SCAN single point with band energies (18 atoms, 20 k-points, bands at 48 k-points): 29 s on 16 vCPUs (Intel Xeon).", "Our DFT code, r²SCAN single point with band energies, 2 runs (18 atoms): 26 s (20 k-points, bands at 9 k-points) and 61 s (81 k-points, bands at 4 k-points) on 4 vCPUs (Intel Xeon).", "Our DFT code, HSE06 single point (18 atoms, 20 k-points): 3.3 min on 16 vCPUs (Intel Xeon).", "Our DFT code, r²SCAN DFPT Γ-point phonons, permittivity and Born charges with their ground state (18 atoms, 40 k-points, 384-point k-mesh for the field's response in a reduced basis): 40 min on 16 vCPUs (Intel Xeon).", "pydefect, finite-size charge corrections, 32 runs: 2 to 3 s each on 4 vCPUs, summing to 87 s.", "Its runs, timed or not, include those on the perfect crystal, and the semilocal search for the defect's structures."]}}